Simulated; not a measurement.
{"material": "amorphous Hf₀.₆Sc₀.₄O₁.₈ on monolayer MoTe₂", "family": "amorphous insulators on monolayer channels", "design": {"channel": "MoTe2", "host": "Hf", "guest": "Sc", "share": 0.4, "nitrogen": 0}, "what": "one periodic stack of amorphous Hf₀.₆Sc₀.₄O₁.₈ and monolayer MoTe₂, with two interfaces", "formula": "Hf30Mo12Sc20H8O94Te24", "method": "A stack is periodic, with one perfect trigonal prismatic sheet of 12 formula units between the two faces of a film of the insulator. The film was melted and quenched alone by the learned potential PET-MAD, with every mass set to 25 u, and four hydrogens on each face, which extra anions balance (two H₂O in an oxide). Restraints kept it within 21 Å, the anions apart, and each hydrogen on an anion near its face. That potential, with D3's dispersion, laid the sheet on the film and set the stack's height. Then r²SCAN+rVV10 relaxed its atoms for up to about eight steps at Γ, and r²SCAN at one other k-point lined up the sheet and the film's middle by the potentials at their atoms. The insulator's edges are medians over 6 cells of the glass alone, which PET-MAD quenched and r²SCAN relaxed. They are from PBE0 with 1/ε∞ of exact exchange, in one snapshot of PET-MAD's zero-point and 300 K vibrations. The sheet is cut from the 2H crystal, as r²SCAN+rVV10 relaxes that. Its edges are the free sheet's in HSE06, each moved as spin–orbit coupling moves r²SCAN's. The code is our DFT code, but for the crystal, the spin–orbit shifts and the glass's ε∞, which are VASP's.", "check_against_measurements": {"summary": "This method failed its check, against 20 barriers for holes by photoemission on MoS₂ and WS₂ of one or more layers. A change of insulator was 1.31 eV off (root mean square), where 0.5 was allowed and predicting no change gives 1.28. The values were 1.0 eV off, and the worst, one each of TiO₂ and ZnO, 2.5 eV. Three changes of channel on silica were 0.95 eV off, against 0.57. Six conduction edges by internal photoemission were from 0.4 eV too low to 1.4 eV too high. These figures are from before hydrogen was tethered to the anions in the melt. The channel's gap, which the barrier for electrons subtracts, is unchecked, as are the density, the permittivity and the bonds.", "properties": {}}, "caveats": ["The barriers rest on the dipoles of the film's faces, which the potential and the assumed amount of hydrogen set, and the standard errors leave that out. The potential feels no long-range field, and nothing keeps a film unpolarised. So a stack's barriers are for the film's middle, between faces whose own can differ by 2 eV. An insulator that is grown on a sheet may meet it quite differently, and its screening of the sheet's gap isn't included.", "A stack has a gap if r²SCAN gives it over 0.3 eV at its one k-point. The others are averaged in, and the mean is unsound if they are the majority.", "By our own rule, a cell is partly crystallised if its cations' strongest Bragg peak is over half a perfect crystal's. Glassy ones have 0.15 to 0.4 of it, and some lie between.", "The hybrid's gaps of these glasses can miss those of real films by about 2 eV either way. Silica's is 9.9 eV against a measured 8.9 (Afanas'ev and Stesmans, 2000).", "The quick quench leaves defects in some films, such as molecules of water, or silicon with under four anions."], "this_stack": {"electron_barrier_ev": 1.819, "hole_barrier_ev": 2.883, "r2scan_gap_at_one_k_point_ev": 1.519}, "mean_of_all_stacks": {"electron_barrier_ev": 2.076, "hole_barrier_ev": 2.625, "percent_with_a_gap": 100.0}, "partly_crystallised": false, "strongest_bragg_peak_of_the_cations": 0.269, "closest_pair_across_without_hydrogen": {"atoms": "Te–O", "angstrom": 2.96}, "hydrogens_on_no_anion": 0, "oxygens_with_two_or_more_hydrogens": 0, "quench_ps": 14.7, "structure_from_learned_potential": {"lattice_angstrom": [[12.271, 0.0, 0.0], [-6.135, 10.627, 0.0], [0.0, 0.0, 24.233]], "sites_fractional": [["Mo", 0.1743, 0.6757, 0.0697], ["Te", 0.8387, 0.3421, 0.9961], ["Te", 0.8424, 0.3435, 0.1449], ["Mo", 0.3405, 0.01, 0.0695], ["Te", 0.0075, 0.6754, 0.996], ["Te", 0.0088, 0.6761, 0.1444], ["Mo", 0.1736, 0.1752, 0.0703], ["Te", 0.8401, 0.8425, 0.9967], ["Te", 0.8418, 0.8427, 0.1456], ["Mo", 0.3404, 0.5088, 0.0706], ["Te", 0.0065, 0.1733, 0.9958], ["Te", 0.0082, 0.1769, 0.1445], ["Mo", 0.5085, 0.8437, 0.0713], ["Te", 0.1738, 0.508, 0.9958], ["Te", 0.1703, 0.5049, 0.1423], ["Mo", 0.5079, 0.3433, 0.0711], ["Te", 0.1731, 0.0084, 0.9956], ["Te", 0.1743, 0.009, 0.1441], ["Mo", 0.6744, 0.6764, 0.0717], ["Te", 0.341, 0.3422, 0.9969], ["Te", 0.34, 0.3425, 0.1449], ["Mo", 0.8412, 0.0092, 0.0716], ["Te", 0.5079, 0.6758, 0.9978], ["Te", 0.5062, 0.6758, 0.1452], ["Mo", 0.6745, 0.1777, 0.072], ["Te", 0.3424, 0.8426, 0.9961], ["Te", 0.3408, 0.8443, 0.1433], ["Mo", 0.8412, 0.5095, 0.0707], ["Te", 0.5088, 0.1774, 0.9965], ["Te", 0.5055, 0.1752, 0.145], ["Mo", 0.0075, 0.8425, 0.0703], ["Te", 0.6743, 0.5101, 0.9971], ["Te", 0.6745, 0.5092, 0.1454], ["Mo", 0.0049, 0.3398, 0.0689], ["Te", 0.6757, 0.0133, 0.9988], ["Te", 0.6748, 0.0097, 0.1462], ["O", 0.8679, 0.2528, 0.6724], ["Hf", 0.7406, 0.4049, 0.7668], ["O", 0.2674, 0.5118, 0.5322], ["Sc", 0.9492, 0.6737, 0.7101], ["O", 0.8977, 0.0275, 0.2797], ["O", 0.3191, 0.1351, 0.5551], ["O", 0.661, 0.212, 0.7634], ["O", 0.6969, 0.798, 0.3452], ["Sc", 0.3237, 0.4939, 0.797], ["O", 0.4829, 0.7984, 0.5469], ["O", 0.4749, 0.5907, 0.2836], ["O", 0.1892, 0.3791, 0.3051], ["Hf", 0.5622, 0.6208, 0.3544], ["O", 0.1991, 0.6267, 0.3442], ["Hf", 0.9021, 0.8819, 0.3413], ["O", 0.0899, 0.8756, 0.575], ["Sc", 0.5651, 0.9361, 0.6216], ["Sc", 0.8838, 0.1385, 0.6047], ["O", 0.2914, 0.8049, 0.6866], ["O", 0.9676, 0.0277, 0.6105], ["O", 0.6204, 0.4918, 0.3337], ["O", 0.7611, 0.0051, 0.6661], ["O", 0.7998, 0.4463, 0.6899], ["O", 0.5501, 0.7235, 0.4314], ["O", 0.4288, 0.9987, 0.6037], ["Hf", 0.3979, 0.5537, 0.4642], ["Hf", 0.4086, 0.2842, 0.7926], ["Sc", 0.4203, 0.3739, 0.6685], ["O", 0.3272, 0.9763, 0.3574], ["O", 0.153, 0.4609, 0.6633], ["O", 0.6447, 0.9779, 0.7915], ["O", 0.8808, 0.1228, 0.7729], ["O", 0.6943, 0.951, 0.4703], ["Hf", 0.6637, 0.6313, 0.7606], ["O", 0.5086, 0.3805, 0.5822], ["O", 0.2369, 0.2489, 0.6443], ["Hf", 0.3057, 0.5651, 0.3009], ["Hf", 0.8815, 0.7709, 0.5682], ["O", 0.0932, 0.3807, 0.4177], ["O", 0.5965, 0.4331, 0.7926], ["O", 0.0396, 0.5671, 0.7106], ["O", 0.0533, 0.5181, 0.4976], ["O", 0.3494, 0.9999, 0.7562], ["O", 0.0735, 0.9759, 0.3101], ["O", 0.8201, 0.6142, 0.7668], ["O", 0.4689, 0.1706, 0.8419], ["O", 0.9596, 0.7029, 0.5021], ["O", 0.7573, 0.5171, 0.456], ["Hf", 0.0662, 0.4977, 0.7829], ["Sc", 0.6926, 0.4365, 0.6226], ["O", 0.1662, 0.2452, 0.5448], ["Sc", 0.8022, 0.9744, 0.8317], ["O", 0.1356, 0.6533, 0.8225], ["O", 0.9813, 0.0683, 0.8533], ["Hf", 0.1034, 0.5528, 0.4156], ["Hf", 0.7822, 0.3189, 0.3905], ["Hf", 0.3008, 0.7023, 0.5289], ["O", 0.1274, 0.7456, 0.4211], ["O", 0.8288, 0.3189, 0.4731], ["O", 0.4943, 0.7652, 0.6578], ["O", 0.291, 0.6632, 0.2373], ["O", 0.0053, 0.8892, 0.4145], ["Hf", 0.25, 0.7899, 0.7673], ["Hf", 0.1285, 0.8734, 0.4884], ["Sc", 0.8626, 0.9103, 0.6759], ["O", 0.2912, 0.3656, 0.458], ["Sc", 0.0799, 0.3449, 0.5031], ["O", 0.4082, 0.8562, 0.815], ["O", 0.258, 0.8411, 0.5231], ["O", 0.386, 0.6402, 0.8624], ["Sc", 0.3069, 0.8055, 0.377], ["O", 0.5369, 0.5075, 0.4308], ["Sc", 0.2182, 0.3871, 0.605], ["Hf", 0.8729, 0.4909, 0.5128], ["O", 0.8503, 0.2862, 0.3233], ["O", 0.9032, 0.5, 0.5943], ["O", 0.3602, 0.3905, 0.7458], ["Hf", 0.7345, 0.1262, 0.4921], ["Sc", 0.9185, 0.6713, 0.4127], ["O", 0.5362, 0.5981, 0.5254], ["O", 0.0124, 0.329, 0.5838], ["Sc", 0.2645, 0.1966, 0.4842], ["Hf", 0.4549, 0.0776, 0.4214], ["O", 0.4735, 0.9266, 0.4178], ["O", 0.9209, 0.1514, 0.5027], ["Hf", 0.6185, 0.8953, 0.3918], ["O", 0.2962, 0.658, 0.447], ["O", 0.914, 0.7721, 0.6526], ["O", 0.8885, 0.4191, 0.8043], ["O", 0.7059, 0.7577, 0.7023], ["O", 0.5574, 0.022, 0.6959], ["Hf", 0.8261, 0.1146, 0.3299], ["O", 0.4494, 0.7722, 0.3376], ["Hf", 0.6027, 0.4754, 0.5081], ["O", 0.3306, 0.2428, 0.3656], ["Hf", 0.5324, 0.7869, 0.8174], ["Sc", 0.6433, 0.7925, 0.5156], ["O", 0.7425, 0.135, 0.4052], ["O", 0.4985, 0.6326, 0.7745], ["Sc", 0.5093, 0.0449, 0.7974], ["O", 0.6053, 0.5212, 0.6794], ["Hf", 0.9485, 0.0173, 0.4632], ["O", 0.6864, 0.3624, 0.5414], ["O", 0.3856, 0.5215, 0.6411], ["Sc", 0.1702, 0.0019, 0.7358], ["O", 0.2198, 0.1449, 0.7909], ["O", 0.0997, 0.818, 0.7489], ["O", 0.0131, 0.0199, 0.73], ["Sc", 0.5823, 0.6639, 0.639], ["Hf", 0.9759, 0.4295, 0.6469], ["O", 0.9256, 0.5066, 0.3943], ["O", 0.8528, 0.7014, 0.3451], ["Hf", 0.307, 0.6433, 0.6695], ["O", 0.3587, 0.3802, 0.8515], ["Sc", 0.1964, 0.0402, 0.3682], ["O", 0.4755, 0.2855, 0.4748], ["O", 0.5574, 0.1143, 0.4946], ["O", 0.1145, 0.1467, 0.4157], ["O", 0.1243, 0.3654, 0.7962], ["O", 0.8379, 0.8489, 0.5006], ["O", 0.5907, 0.2429, 0.3834], ["Hf", 0.2128, 0.3239, 0.3791], ["Hf", 0.063, 0.1672, 0.7893], ["Hf", 0.5061, 0.203, 0.554], ["O", 0.4364, 0.2372, 0.716], ["O", 0.0943, 0.0254, 0.5083], ["O", 0.3622, 0.5201, 0.378], ["Hf", 0.1559, 0.0917, 0.5955], ["O", 0.2803, 0.0399, 0.4491], ["O", 0.7253, 0.7957, 0.5924], ["O", 0.5734, 0.2355, 0.6327], ["O", 0.273, 0.6203, 0.7524], ["Sc", 0.5081, 0.3515, 0.3905], ["Hf", 0.7444, 0.1151, 0.7253], ["O", 0.7121, 0.0782, 0.5727], ["O", 0.6375, 0.885, 0.887], ["Hf", 0.4402, 0.089, 0.6781], ["O", 0.2201, 0.676, 0.603], ["O", 0.2421, 0.0174, 0.6576], ["O", 0.7155, 0.7913, 0.8114], ["O", 0.657, 0.9929, 0.3179], ["O", 0.75, 0.5892, 0.5652], ["Sc", 0.2389, 0.8612, 0.6101], ["O", 0.8634, 0.008, 0.3879], ["H", 0.4867, 0.8176, 0.3036], ["H", 0.712, 0.5453, 0.3298], ["H", 0.2222, 0.6793, 0.2402], ["H", 0.9833, 0.0621, 0.2669], ["H", 0.3263, 0.6612, 0.8778], ["H", 0.6386, 0.8301, 0.9153], ["H", 0.3587, 0.3806, 0.8912], ["H", 0.4929, 0.1932, 0.88]]}, "structure_after_r2scan": {"lattice_angstrom": [[12.271, 0.0, 0.0], [-6.135, 10.627, 0.0], [0.0, 0.0, 24.233]], "sites_fractional": [["Mo", 0.1337, 0.6989, 0.0714], ["Te", 0.7983, 0.3658, 0.9968], ["Te", 0.8016, 0.3672, 0.1462], ["Mo", 0.2996, 0.033, 0.0723], ["Te", 0.9678, 0.6998, 0.9974], ["Te", 0.968, 0.6992, 0.1461], ["Mo", 0.1339, 0.1991, 0.072], ["Te", 0.8039, 0.8666, 0.9985], ["Te", 0.8014, 0.8656, 0.1463], ["Mo", 0.3001, 0.5328, 0.0722], ["Te", 0.9666, 0.1974, 0.9969], ["Te", 0.9666, 0.2, 0.1456], ["Mo", 0.4683, 0.868, 0.0727], ["Te", 0.1338, 0.5322, 0.9969], ["Te", 0.1288, 0.5283, 0.1442], ["Mo", 0.4681, 0.368, 0.0727], ["Te", 0.135, 0.0335, 0.9973], ["Te", 0.1341, 0.0336, 0.1471], ["Mo", 0.6364, 0.6988, 0.0717], ["Te", 0.301, 0.3667, 0.9987], ["Te", 0.3003, 0.3671, 0.147], ["Mo", 0.8003, 0.0326, 0.072], ["Te", 0.4679, 0.7005, 0.9995], ["Te", 0.4708, 0.7003, 0.1456], ["Mo", 0.6344, 0.201, 0.0727], ["Te", 0.3016, 0.867, 0.9979], ["Te", 0.2998, 0.8657, 0.1462], ["Mo", 0.8004, 0.5329, 0.0716], ["Te", 0.4671, 0.2004, 0.999], ["Te", 0.4669, 0.2001, 0.1468], ["Mo", 0.9698, 0.8672, 0.0722], ["Te", 0.6339, 0.5323, 0.9971], ["Te", 0.6353, 0.5337, 0.147], ["Mo", 0.9643, 0.3639, 0.0701], ["Te", 0.6337, 0.0354, 0.9985], ["Te", 0.635, 0.0341, 0.1471], ["O", 0.8767, 0.2461, 0.6734], ["Hf", 0.748, 0.3986, 0.766], ["O", 0.2761, 0.5056, 0.5316], ["Sc", 0.9586, 0.6675, 0.7095], ["O", 0.9079, 0.0198, 0.2802], ["O", 0.3285, 0.1291, 0.5543], ["O", 0.6643, 0.2036, 0.7617], ["O", 0.7068, 0.7922, 0.3453], ["Sc", 0.3326, 0.4888, 0.7971], ["O", 0.4912, 0.7914, 0.5457], ["O", 0.4843, 0.5857, 0.2828], ["O", 0.1985, 0.3735, 0.305], ["Hf", 0.5718, 0.6156, 0.3532], ["O", 0.2098, 0.6212, 0.3444], ["Hf", 0.912, 0.8762, 0.3409], ["O", 0.0991, 0.8704, 0.574], ["Sc", 0.5742, 0.9301, 0.6207], ["Sc", 0.8921, 0.1319, 0.6061], ["O", 0.3023, 0.8004, 0.6865], ["O", 0.9768, 0.0215, 0.6101], ["O", 0.6307, 0.4868, 0.3325], ["O", 0.7705, 0.9982, 0.6662], ["O", 0.8085, 0.4384, 0.6893], ["O", 0.5601, 0.7182, 0.4312], ["O", 0.4391, 0.9946, 0.6031], ["Hf", 0.4072, 0.5479, 0.4635], ["Hf", 0.4173, 0.2792, 0.7935], ["Sc", 0.4282, 0.3663, 0.6691], ["O", 0.3387, 0.9727, 0.357], ["O", 0.1618, 0.456, 0.6617], ["O", 0.6538, 0.9744, 0.7918], ["O", 0.8899, 0.1139, 0.7717], ["O", 0.7033, 0.9454, 0.4702], ["Hf", 0.6726, 0.6266, 0.7614], ["O", 0.5178, 0.3735, 0.5807], ["O", 0.2459, 0.2427, 0.6436], ["Hf", 0.3148, 0.5594, 0.2997], ["Hf", 0.89, 0.7643, 0.5674], ["O", 0.1046, 0.376, 0.4181], ["O", 0.6048, 0.4277, 0.7924], ["O", 0.0484, 0.5602, 0.7102], ["O", 0.0645, 0.5154, 0.4975], ["O", 0.3602, 0.9946, 0.7567], ["O", 0.0833, 0.9663, 0.3098], ["O", 0.8283, 0.6071, 0.7657], ["O", 0.4773, 0.1668, 0.8431], ["O", 0.9685, 0.6969, 0.5009], ["O", 0.7657, 0.5087, 0.4549], ["Hf", 0.074, 0.4914, 0.7828], ["Sc", 0.7015, 0.4312, 0.6223], ["O", 0.1757, 0.24, 0.5438], ["Sc", 0.812, 0.9713, 0.8326], ["O", 0.1434, 0.647, 0.8219], ["O", 0.9912, 0.0652, 0.8532], ["Hf", 0.1143, 0.5474, 0.4151], ["Hf", 0.7932, 0.3132, 0.3907], ["Hf", 0.3091, 0.6958, 0.5282], ["O", 0.138, 0.7419, 0.4203], ["O", 0.8416, 0.3141, 0.4732], ["O", 0.5035, 0.7587, 0.6568], ["O", 0.2981, 0.6611, 0.2384], ["O", 0.0121, 0.8829, 0.4144], ["Hf", 0.2595, 0.7834, 0.7672], ["Hf", 0.1386, 0.8678, 0.4873], ["Sc", 0.8721, 0.9036, 0.6759], ["O", 0.3035, 0.3601, 0.4571], ["Sc", 0.0848, 0.337, 0.5032], ["O", 0.4183, 0.8505, 0.8143], ["O", 0.2672, 0.8354, 0.5226], ["O", 0.3961, 0.6337, 0.862], ["Sc", 0.3178, 0.8005, 0.3763], ["O", 0.5464, 0.5016, 0.4298], ["Sc", 0.2283, 0.3818, 0.6039], ["Hf", 0.8826, 0.4859, 0.5128], ["O", 0.8637, 0.2826, 0.3243], ["O", 0.9143, 0.4963, 0.5941], ["O", 0.3706, 0.3862, 0.746], ["Hf", 0.7449, 0.1205, 0.4918], ["Sc", 0.9271, 0.664, 0.4119], ["O", 0.5452, 0.591, 0.5247], ["O", 0.0182, 0.3218, 0.5834], ["Sc", 0.2749, 0.1913, 0.4834], ["Hf", 0.4653, 0.0727, 0.421], ["O", 0.484, 0.922, 0.4171], ["O", 0.9314, 0.1454, 0.5012], ["Hf", 0.6296, 0.8903, 0.3914], ["O", 0.3067, 0.6533, 0.4463], ["O", 0.9223, 0.765, 0.6517], ["O", 0.8952, 0.4107, 0.8027], ["O", 0.7146, 0.7501, 0.7019], ["O", 0.5674, 0.0147, 0.6937], ["Hf", 0.8373, 0.1099, 0.3291], ["O", 0.4604, 0.7656, 0.3376], ["Hf", 0.6108, 0.468, 0.507], ["O", 0.3418, 0.2382, 0.3647], ["Hf", 0.5426, 0.7824, 0.8189], ["Sc", 0.6521, 0.7859, 0.5145], ["O", 0.7539, 0.1301, 0.4051], ["O", 0.5079, 0.6291, 0.7742], ["Sc", 0.5179, 0.0407, 0.8004], ["O", 0.6144, 0.5131, 0.6785], ["Hf", 0.9588, 0.011, 0.4623], ["O", 0.6965, 0.3552, 0.5413], ["O", 0.3946, 0.5145, 0.6411], ["Sc", 0.1812, 0.9969, 0.7359], ["O", 0.2288, 0.1399, 0.7909], ["O", 0.1098, 0.812, 0.7479], ["O", 0.0238, 0.0135, 0.7293], ["Sc", 0.5908, 0.6564, 0.6386], ["Hf", 0.9832, 0.4221, 0.6468], ["O", 0.9368, 0.5015, 0.3942], ["O", 0.8617, 0.695, 0.3446], ["Hf", 0.3164, 0.6379, 0.6692], ["O", 0.3681, 0.3754, 0.8518], ["Sc", 0.2086, 0.0365, 0.3665], ["O", 0.485, 0.2781, 0.4736], ["O", 0.568, 0.1086, 0.4941], ["O", 0.1249, 0.1405, 0.4144], ["O", 0.1335, 0.3601, 0.7955], ["O", 0.847, 0.843, 0.5], ["O", 0.6018, 0.2371, 0.3834], ["Hf", 0.2238, 0.3191, 0.3785], ["Hf", 0.0722, 0.162, 0.789], ["Hf", 0.5158, 0.1961, 0.554], ["O", 0.4419, 0.2289, 0.7168], ["O", 0.1045, 0.0206, 0.5074], ["O", 0.3721, 0.5148, 0.3771], ["Hf", 0.1654, 0.0857, 0.5946], ["O", 0.2892, 0.0338, 0.4482], ["O", 0.7341, 0.7882, 0.5919], ["O", 0.581, 0.2312, 0.6332], ["O", 0.2805, 0.6136, 0.7517], ["Sc", 0.5196, 0.3464, 0.389], ["Hf", 0.7512, 0.1065, 0.7255], ["O", 0.7221, 0.0723, 0.5725], ["O", 0.6485, 0.8852, 0.8875], ["Hf", 0.4506, 0.0831, 0.6786], ["O", 0.2317, 0.6729, 0.6026], ["O", 0.252, 0.0112, 0.6571], ["O", 0.7258, 0.7875, 0.811], ["O", 0.6683, 0.988, 0.3179], ["O", 0.7599, 0.5824, 0.5633], ["Sc", 0.2489, 0.8564, 0.6094], ["O", 0.8716, 0.0019, 0.3875], ["H", 0.4971, 0.81, 0.3033], ["H", 0.7223, 0.5417, 0.3283], ["H", 0.2326, 0.6816, 0.2435], ["H", 0.9886, 0.0531, 0.2623], ["H", 0.3382, 0.6509, 0.8819], ["H", 0.6557, 0.8399, 0.9186], ["H", 0.3658, 0.3792, 0.8915], ["H", 0.491, 0.1853, 0.8822]]}, "definitions": "The barrier for holes is the channel's valence edge less the insulator's, and that for electrons is the insulator's conduction edge less the channel's. By our own rule, the glass's valence edge passes over one filled level for every 20 anions, which in oxides usually puts it 0.2 to 0.7 eV under the highest, and with nitrogen can put it further. Its conduction edge passes over up to as many empty levels that are spread over fewer than ten atoms.", "run_times": ["r²SCAN and HSE06 on the channel in our DFT code, 2 runs (3 to 12 atoms): 17 to 235 s each on 16 vCPUs (AMD EPYC, Intel Xeon).", "melt, quench and vibrations of the glass with PET-MAD, 6 runs (98 atoms): 1,134 to 1,281 s each on 4 vCPUs (Intel Xeon).", "r²SCAN relaxation of the glass in our DFT code, 6 runs (98 atoms): 154 to 332 s each on 16 vCPUs (AMD EPYC, Intel Xeon).", "levels of the glass in our DFT code, once with HSE06 and twice with dielectric-dependent PBE0, 6 runs (98 atoms): 350 to 711 s each on 16 vCPUs (AMD EPYC, Intel Xeon).", "melt and quench of the film with PET-MAD, 16 runs (152 atoms): 2,460 to 2,853 s each on 4 vCPUs (AMD EPYC).", "relaxation of the sheet on the film with PET-MAD and D3, 16 runs (188 atoms): 469 to 1,089 s each on 4 vCPUs (AMD EPYC).", "r²SCAN+rVV10 relaxation of the stack in our DFT code, 16 runs (188 atoms): 131 to 362 s each on 16 vCPUs (AMD EPYC, Intel Xeon)."]}